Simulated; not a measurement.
{"formula": "Sc4CoPd", "space_group": "C2/c", "property": "magnetic ground state among collinear orders", "method": {"name": "r²SCAN", "program": "dft", "known_error": "On metals of V to Ni other than oxides and halides in our tests, it told rightly whether a magnet has a net moment or is an antiferromagnet in 82 of 96, made strong magnets' net moments 14% too large on average, and gave moments to 13 of 22 that have no magnetic order. Its competing phases and elements may have used any of our builds. Put on one zero, their energies agreed within 0.13 meV per atom in nine of ten, but about one magnetic run in fifty ended in another state."}, "notes": ["The moments are spins alone, and a site's is that within a sphere whose radius is about 0.4 of its atom's shortest bond.", "A label such as Sc1 counts that element's sites, in the structure's order.", "r²SCAN puts the magnetic metals Cr, Fe and Co too low in energy beside many of their compounds, so one that has been made can seem unstable, most of all where that element is among its competing phases.", "Plain r²SCAN's moments in the antiferromagnetic metals that we tested were about right where the measured ones are large, but 1 to 2 μB too high where those are about 2 μB or less. Plain r²SCAN also gives moments, small or large, to many metals that have no magnetic order."], "caution": "Some of these results are doubtful; see the notes after them.", "structure": {"cell": {"a": 8.16, "b": 12.068, "c": 5.591, "beta": 119.34}, "sites": [["Sc", "8f", 0.1191, 0.1738, 0.0895], ["Sc", "8f", 0.2084, 0.4327, 0.3024], ["Co", "4e", 0, 0.9993, 0.25], ["Pd", "4e", 0, 0.6365, 0.25]], "relaxed_in": "r²SCAN", "starting_structure": "a calculated one from the Alexandria database"}, "values": {"magnetic_order": "antiferromagnetic", "kind_of_order_is_decided_in_this_method": true, "net_moment_μB_per_formula_unit": 0.0, "site_moments_μB": {"Sc1": [0.15, -0.15], "Sc2": [0.14, -0.14], "Co": [0.5, -0.5]}, "list_of_orders": [{"order": "the ground state's order (spins opposed in all of the Co–Sc1 pairs at 2.66 Å, none of the Co–Co pairs at 2.80 Å, none of the Sc1–Sc1 pairs at 3.31 Å, all at 3.32 Å and all of the Co–Co pairs at 7.04 Å)", "energy_meV_per_magnetic_atom": -6.9}, {"order": "spins opposed in all of the Co–Sc1 pairs at 2.66 Å, none of the Co–Co pairs at 2.80 Å, none of the Sc1–Sc1 pairs at 3.31 Å, half at 3.32 Å and half of the Co–Co pairs at 7.04 Å", "energy_meV_per_magnetic_atom": -2.5}, {"order": "parallel spins on Co (0.1 μB on Sc)", "energy_meV_per_magnetic_atom": 0}]}, "ground_state": {"method": "r²SCAN", "program": "dft", "energy_above_hull_meV_per_atom": 55}, "notes_on_the_results": {"notes": ["By their coarse meshes of k-points, the list's energies can be several meV off.", "Spins are parallel out to 5.59 Å, and opposed in all of the Co–Co pairs at 7.04 Å and in all at 7.06 Å. The spins form alternating (010) layers, 6.0 Å apart.", "This is the lowest state found from 12 collinear starts. The list's distances and energies, per Co, are from rougher runs with fewer k-points, on the structure relaxed from parallel spins. With the two compared states relaxed and with the full k-points, this state lies 8.2 meV per Co below the state whose large Co spins are parallel. The list leaves out further states, from +19.8 up."]}}